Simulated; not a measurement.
{"formula": "SrCa2LaAg4", "space_group": "R-3m", "property": "orbital make-up of the electronic states", "method": {"name": "r²SCAN, with Löwdin's projections of the states", "program": "our DFT code", "known_error": "In our tests on 61 crystals, our DFT code and VASP agreed within 0.05 eV on a centre and 1 point on a share nine times in ten, but another choice of orbitals often changes a share by 10 to 60% of itself, and typically moves a centre by 0.1 eV, or by 0.3 for an early metal's d and 0.7 for a metal's p."}, "notes": ["Our DFT code projects the states on free atoms' orbitals, made orthogonal by Löwdin's method, and our own script averages over energy, so counts and shares are approximate.", "A shell's centre is the mean energy of the middle 80% of its filled states, over all its element's atoms, and its marks are the means around their 10% and 90% points. Its count includes its share of the bonds, so a formally empty shell has one too.", "Energies are from the Fermi level, and states are counted down to −12 eV, or −17 for La 5d. A shell may have gaps between its marks, so its centre is a mean and needn't be a level. Weight in a distant band can pull a mark far out, and the centre too.", "Densities of states are of both spins, and are converged to about 5%, except beside narrow peaks and in dips. Those at the Fermi level are averaged over about 0.1 eV, so beside a steep edge they take in its tail.", "The rest of the states lies in shells that aren't named, such as most elements' outer s, or in no orbital, as between the atoms. Most metals' empty p shells aren't projected on, so their neighbours' counts and shares take in part of that weight.", "The empty d shells of Sr and Ca are projected on for the shares, and not for the counts.", "The d shells of Sr, Ca and La are wide enough to take in part of the neighbours' states, so their weight in the filled states and at the Fermi level can be too high.", "The f shell of La is empty in the free atom, so its count is mixed in from other states, and its weight in the filled states and at the Fermi level depends much on the projection."], "structure": {"cell": {"a": 5.326, "c": 26.234}, "sites": [["Sr", "3a", 0, 0, 0], ["Ca", "6c", 0, 0, 0.2502], ["La", "3b", 0, 0, 0.5], ["Ag", "6c", 0, 0, 0.128], ["Ag", "6c", 0, 0, 0.3783]], "relaxed_in": "r²SCAN", "starting_structure": "a calculated one from the Alexandria database"}, "values": {"filled_shells": {"La 5d": {"electrons_per_atom": 2.8, "centre_eV": -1.57, "lower_mark_eV": -4.9, "upper_mark_eV": -0.2}, "La 4f": {"electrons_per_atom": 0.1, "centre_eV": -2.03, "lower_mark_eV": -5.1, "upper_mark_eV": -0.1}, "Ag 4d": {"electrons_per_atom": 9.9, "centre_eV": -4.99, "lower_mark_eV": -5.2, "upper_mark_eV": -4.7}}, "states_at_the_fermi_level_per_eV_per_atom": 0.65, "mean_states_per_eV_per_atom_in_ranges_from_the_fermi_level": {"−1.5 to 0 eV": 0.41, "−0.3 to 0 eV": 0.69, "0 to 0.3 eV": 0.7, "0 to 1.5 eV": 0.73}, "shares_at_the_fermi_level_percent": {"La 5d": 26, "Ca 3d": 18, "Sr 4d": 15, "Ag 4d": 3, "La 4f": 3, "the rest": 35}, "states_at_the_fermi_level_per_eV_per_atom_of_its_element": {"Sr 4d": 0.8, "Ca 3d": 0.47, "La 5d": 1.37, "La 4f": 0.13, "Ag 4d": 0.039}}, "ground_state": {"method": "r²SCAN", "program": "our DFT code", "energy_above_hull_meV_per_atom": 28, "magnetic_order": "none"}, "notes_on_the_results": {"notes": ["Within 1.5 eV of the Fermi level the density of states, per eV and atom and averaged over about 0.1 eV, is highest (1.04) at +1.45 eV. Within 1.5 eV of the Fermi level it is lowest (0.19) at −1.45 eV."]}, "run_times": {"this_property": ["Our DFT code, r²SCAN single point with density of states, 2 runs (8 atoms, 8×8×8 k-mesh, 15×15×15 k-mesh for the density of states): 31 to 32 s each on 16 vCPUs (AMD EPYC).", "Of these, the runs added for the analysis of the shells (methods run: r²SCAN) used 8.5 vCPU-minutes.", "Of these, the runs added for the analysis of the Fermi level (methods run: r²SCAN) used 8.3 vCPU-minutes.", "A calculation may also rest on runs that weren't added for it."]}}